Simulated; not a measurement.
{"formula": "Cr(NH3)F3", "space_group": "Aem2", "property": "orbital make-up of the electronic states", "method": {"name": "r²SCAN+U+rVV10 (U = 1 eV on Cr), with Löwdin's projections of the states", "program": "our DFT code", "known_error": "In our tests on eleven compounds of Cr to Ni, VASP's U, which acts on other orbitals than our DFT code's, gave the d states 1 to 9 points more of the valence edge, in one made the lowest empty state another band's, and moved the d states' centre up by up to 0.4 eV and the anion's p down by up to 0.6 in the five where those were compared, while another choice of orbitals often changes a share by 10 to 60% of itself."}, "notes": ["Our DFT code projects the states on free atoms' orbitals, made orthogonal by Löwdin's method, and our own script averages over energy, so counts and shares are approximate.", "A shell's centre is the mean energy of the middle 80% of its filled states, over all its element's atoms, and its marks are the means around their 10% and 90% points. Its count includes its share of the bonds, so a formally empty shell has one too.", "What a shell has below the lowest energy that is counted, as in the 2s bands of N, O and F, is left out, so its count can be short.", "Energies are from the valence-band top, and states are counted down to −12 eV. A shell may have gaps between its marks, so its centre is a mean and needn't be a level. Weight in a distant band can pull a mark far out, and the centre too.", "The U lowers the filled states of the shell that it acts on and raises the empty ones, so these figures depend on its size.", "The shares of the highest filled and the lowest empty state are means over any states that are degenerate with them. Those within 0.3 eV can differ, since a flatter band nearby can outweigh that state.", "The rest of the states lies in shells that aren't named, such as most elements' outer s, or in no orbital, as between the atoms. Most metals' empty p shells aren't projected on, so their neighbours' counts and shares take in part of that weight.", "The remaining notes are on the crystal's structure and ground state.", "In our tests on five chlorides and bromides, the gap in r²SCAN with a U was up to 1.5 eV too narrow. We have tested no fluoride, whose gap may be several eV too narrow.", "r²SCAN+U+rVV10 can choose the wrong magnetic order, or give one to a crystal that really has none."], "structure": {"cell": {"a": 5.37, "b": 5.388, "c": 9.885}, "sites": [["Cr", "4c", 0.2482, 0.25, 0], ["N", "4c", 0.3057, 0.25, 0.2042], ["H", "4c", 0.4894, 0.25, 0.2318], ["H", "8d", 0.2249, 0.0975, 0.2472], ["F", "4a", 0, 0, 0.0255], ["F", "4b", 0.5, 0, 0.477], ["F", "4c", 0.1934, 0.25, 0.8109]], "relaxed_in": "r²SCAN+U+rVV10 (U = 1 eV on Cr)", "starting_structure": "a guess, made by putting other elements into another crystal's structure, and relaxing or resizing it with learned potentials"}, "values": {"filled_shells": {"Cr 3d": {"electrons_per_atom": 3.9, "centre_eV": -1.82, "lower_mark_eV": -5.4, "upper_mark_eV": -0.1}, "N 2p": {"electrons_per_atom": 4.3, "centre_eV": -4.53, "lower_mark_eV": -6.4, "upper_mark_eV": -1.7}, "H 1s": {"electrons_per_atom": 0.4, "centre_eV": -5.87, "lower_mark_eV": -6.5, "upper_mark_eV": -3.7}, "F 2p": {"electrons_per_atom": 5.6, "centre_eV": -3.55, "lower_mark_eV": -5.6, "upper_mark_eV": -1.7}}, "shares_within_0.3_eV_of_the_valence_band_top_percent": {"Cr 3d": 69, "F 2p": 26, "N 2p": 1, "H 1s": 1, "the rest": 3}, "shares_within_0.3_eV_of_the_conduction_band_bottom_percent": {"Cr 3d": 84, "F 2p": 6, "the rest": 10}, "shares_of_the_highest_filled_state_percent": {"Cr 3d": 67, "F 2p": 28, "N 2p": 3, "the rest": 2}, "shares_of_the_lowest_empty_state_percent": {"Cr 3d": 86, "F 2p": 3, "the rest": 11}}, "ground_state": {"method": "r²SCAN+U+rVV10", "program": "our DFT code", "energy_above_hull_meV_per_atom": 0, "magnetic_order": "antiferromagnetic"}, "run_times": {"this_property": ["Our DFT code, r²SCAN+U+rVV10 single point with density of states (16 atoms, 180 k-points, 1,584-point k-mesh for the density of states, spin-polarised): 1.7 min on 16 vCPUs (Intel Xeon)."]}}